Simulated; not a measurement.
{"formula": "Rb2CdI2Cl2", "space_group": "Ama2", "property": "relaxed structure and formation energy", "method": {"name": "r²SCAN+rVV10", "program": "dft"}, "notes": ["A learned potential took the relaxation's first steps, and DFT finished it. No distortion of lower symmetry was looked for, except any that an order of spins or orbitals brings, so the crystal may be unstable against one.", "The values with spin–orbit coupling rest on a further run, with no atom moved. All the others leave it out.", "The hull is built from a list of measured and predicted phases of these elements, in the same method. Most of those were relaxed by a learned potential and then loosely by DFT, which in a few left the potential's cell as it was.", "A label such as Rb1 counts that element's sites, in the structure's order.", "The formation energy is relative to bcc Rb, hcp Cd, solid I₂ and Cl₂ molecules.", "The gap of a halide in r²SCAN+rVV10 is typically 25 to 35% too narrow, by our tests.", "With spin–orbit coupling a gap in r²SCAN+rVV10 is usually too narrow, so it needn't be nearer the real one than the gap without."], "values": {"formation_energy_eV_per_atom": -1.619, "energy_above_hull_meV_per_atom": 33, "cohesive_energy_eV_per_atom": 2.84, "band_gap_eV": 3.89, "gap_is_direct": false, "least_direct_gap_eV": 3.91, "density_g_per_cm3": 3.85, "volume_Å3_per_atom": 37.48, "magnetic_order": "none", "formation_energy_with_spin_orbit_eV_per_atom": -1.611, "band_gap_with_spin_orbit_eV": 3.65, "least_direct_gap_with_spin_orbit_eV": 3.65, "dimensions_of_bonding": 3, "is_polar": true, "nearest_neighbours_Å": {"Cd–Cl": 2.48, "Cd–I": 2.78, "Rb–Cl": 3.21}, "neighbours": {"Rb1": "4 Cl (2 at 3.30 and 2 at 3.42 Å) and 4 I (2 at 3.67 and 2 at 3.75 Å)", "Rb2": "3 Cl (1 at 3.21, 1 at 3.36 and 1 at 3.63 Å) and 4 I (2 at 3.74 and 2 at 3.76 Å) [distorted RbCl₃I₄ pentagonal bipyramid]", "Cd": "2 Cl at 2.48 and 2.49 Å (108° apart) and 2 I at 2.78 Å [CdCl₂I₂ tetrahedron]", "I": "1 Cd at 2.78 Å and 4 Rb at 3.67 to 3.76 Å", "Cl1": "1 Cd at 2.48 Å and 3 Rb (1 at 3.21 and 2 at 3.30 Å)", "Cl2": "1 Cd at 2.49 Å and 4 Rb (1 at 3.36, 2 at 3.42 and 1 at 3.63 Å)"}, "lowest_mixture_of_other_formulas": [{"formula": "Rb4CdCl6", "space_group": "R-3c", "share_of_atoms": 0.524, "formation_energy_eV_per_atom": -2.092, "structure_is_from": "the Materials Project"}, {"formula": "RbCdI3", "space_group": "Pnma", "share_of_atoms": 0.476, "formation_energy_eV_per_atom": -1.129, "structure_is_by_analogy": true}], "energy_above_that_mixture_meV_per_atom": 15}, "structure": {"cell": {"a": 11.286, "b": 11.296, "c": 8.233}, "sites": [["Rb", "4a", 0, 0, 0], ["Rb", "4b", 0.25, 0.1681, 0.4522], ["Cd", "4b", 0.25, 0.2828, 0.9405], ["I", "8c", 0.0508, 0.305, 0.1378], ["Cl", "4b", 0.25, 0.0804, 0.8229], ["Cl", "4b", 0.25, 0.4276, 0.7122]], "relaxed_in": "r²SCAN+rVV10", "before_relaxation": {"source": "a calculated one, made by putting other elements into a structure from the Materials Project or the Crystallography Open Database and relaxing it with the learned potential PET-OMat", "space_group": "Ama2", "cell": {"a": 11.681, "b": 11.81, "c": 8.527}, "sites": [["Rb", "4a", 0, 0, 0], ["Rb", "4b", 0.25, 0.1626, 0.4644], ["Cd", "4b", 0.25, 0.2862, 0.9518], ["I", "8c", 0.0552, 0.3, 0.1451], ["Cl", "4b", 0.25, 0.0901, 0.8345], ["Cl", "4b", 0.25, 0.4287, 0.733]]}}, "notes_on_the_results": {"notes": ["The crystal lies 33 meV per atom above another structure of this formula, one from Alexandria in space group I4/mmm. That structure has a formation energy of −1.652 eV per atom and 35.2 Å³ per atom, and is listed with 7 atoms in its primitive cell. On its own mesh of k-points, that structure's gap is 2.8 eV in r²SCAN+rVV10.", "No moments survive from a start with parallel spins.", "The band gap is indirect, from the zone-boundary point k = (0, 1, 0) to Γ. The least direct gap lies at Γ. Here k is in the reciprocal axes of the conventional cell."], "on_the_method": {"known_error": "On compounds with a large volume per atom in our tests, it missed measured formation enthalpies by 0.06 eV per atom and volumes by 1.7% on average. Its competing phases and elements may have used any of our builds. Put on one zero, their energies agreed within 0.13 meV per atom in nine of ten, but about one magnetic run in fifty ended in another state."}}, "run_times": {"relaxation_and_ground_state": ["The learned potential PET-MAD, first guess at the structure, which DFT may not use (14 atoms): 12 s on 4 vCPUs (Intel Xeon).", "r²SCAN+rVV10 single point, 2 runs (14 atoms): 27 s (18 k-points, spin-polarised) and 36 s (16 k-points) on 4 vCPUs.", "r²SCAN+rVV10 relaxation, 2 runs (14 atoms): 29 s (96 k-points, 2 steps) and 34 s (18 k-points, 6 steps) on 4 vCPUs.", "r²SCAN+rVV10 single point with band energies, 2 runs (14 atoms, 18 k-points): 19 s (bands at 9 k-points) and 64 s (bands at 42 k-points) on 4 vCPUs (Intel Xeon).", "r²SCAN+rVV10+SOC single point with band energies (14 atoms, 16 k-points, bands at 11 k-points): 1.9 min on 4 vCPUs (Intel Xeon Platinum 8488C).", "r²SCAN+rVV10+SOC single point with band energies (14 atoms, 16 k-points, with a search for the band edges over many further k-points): 18 s on 16 vCPUs (AMD EPYC 9R45).", "Together these used 27 vCPU-minutes."]}}